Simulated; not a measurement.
{"formula": "BeCdGe2P4", "space_group": "I-4", "property": "point defect", "of": {"defect": "Ge on Be's site"}, "method": {"name": "HSE06 supercell at one k-point, with the atoms held where r²SCAN left them after a search in PBEsol, and corrected for its size", "program": "VASP 6.6.1, with our DFT code for the band gap and the permittivities, and pydefect 0.10.1 for the correction"}, "notes": ["Charges from +2 to 0 were calculated, in a supercell of 48 atoms whose images lie 10.1 Å apart. There, at one mean-value k-point, away from Γ, VASP relaxed eleven defect structures with PBEsol, and then, with r²SCAN, the best at each charge that the defect held. A relaxation stops, often at its first step in the second functional, once it is predicted to gain under 4 meV more in the first or 8 meV in the second, and that gain is counted. One that runs out of steps may have up to 50 meV left. The size correction (after Kumagai and Oba) uses a static permittivity of 12.0 to 12.4 by axis.", "Only the nearest neighbours are listed, so longer bonds may be left out.", "The remaining notes are on the crystal's structure and ground state.", "The gap in r²SCAN is typically 20 to 30% too narrow, by our tests."], "caution": "Some of these results are doubtful; see the notes after them.", "values": {"host_band_gap_eV": 1.72, "stable_charges": [2, 1, 0], "further_charges_may_be_stable": true, "transition_levels": [{"charges": "+2/+1", "above_valence_band_eV": 1.05, "below_conduction_band_eV": 0.67}, {"charges": "+1/0", "above_valence_band_eV": 1.32, "below_conduction_band_eV": 0.4}]}, "structure": {"cell": {"a": 5.444, "c": 10.735}, "sites": [["Be", "2a", 0, 0, 0], ["Cd", "2c", 0, 0.5, 0.25], ["Ge", "2b", 0, 0, 0.5], ["Ge", "2d", 0, 0.5, 0.75], ["P", "8g", 0.2247, 0.2538, 0.8854]], "relaxed_in": "r²SCAN", "starting_structure": "a calculated one from the Open Quantum Materials Database"}, "ground_state": {"method": "r²SCAN", "program": "our DFT code", "energy_above_hull_meV_per_atom": 44, "magnetic_order": "none"}, "notes_on_the_results": {"notes": ["VASP then ran HSE06 on three of the defect's structures and on the perfect cell, with the atoms held. Those are the states that were stable in r²SCAN or might become so, and the hybrid hasn't tested any other charge. The valence-band top is the perfect cell's highest level, moved by r²SCAN's step from its k-point to the true top, and the gap of 1.7 eV is HSE06's by our DFT code.", "As the Fermi level rises through the gap, the defect's charge goes from +2 to +1, then 0. (+2/+1) lies 1.05 eV above the valence-band top and 0.67 eV below the conduction-band bottom. (+1/0) lies 1.32 eV above the valence-band top and 0.40 eV below the conduction-band bottom. No negative state was found to be stable in the gap.", "Counting from the valence-band top, the study from r²SCAN's energies, in the same gap, has (+2/+1) at 0.95 eV; (+1/0) at 1.27 eV.", "At a charge of +2, it has 4 P at 2.35 Å, where Be had 4 P at 2.22 Å. At a charge of +1, with one unpaired electron and 71% of the atoms' spin on three Ge and two P, it has 4 P at 2.36 to 2.39 Å, where Be had 4 P at 2.22 Å. At a charge of 0, it has 4 P at 2.36 to 2.43 Å, where Be had 4 P at 2.22 Å, and lies 0.3 Å off the site.", "No run was made at a negative charge, since the search stops where PBEsol shows no level of the defect's own for more electrons, so such a state isn't ruled out."], "on_the_method": {"known_error": "This sort of defect wasn't checked systematically, but donors' levels deeper than 0.1 eV were 0.3 eV from measured ones on average, and anion vacancies' 0.5 eV."}}, "run_times": {"this_property": ["Our DFT code, r²SCAN single point (8 atoms, 75 k-points): 9 s on 4 vCPUs (Intel Xeon Platinum 8259CL).", "Our DFT code, HSE06 single point with band energies (8 atoms, 5×5×5 k-mesh, bands at 4 k-points): 77 s on 16 vCPUs (Intel Xeon).", "Our DFT code, r²SCAN single point with band energies (8 atoms, 128 k-points, bands at 4 k-points): 9 s on 4 vCPUs (Intel Xeon).", "Our DFT code, r²SCAN DFPT Γ-point phonons, permittivity and Born charges with their ground state (8 atoms, 5×5×5 k-mesh, further k-points of its own for the field's response): 23 s on 16 vCPUs (AMD EPYC).", "pydefect, finite-size charge corrections, 10 runs: 2 to 3 s each on 4 vCPUs (AMD EPYC), summing to 22 s.", "Its runs, timed or not, include those on the perfect crystal, and the semilocal search for the defect's structures."]}}